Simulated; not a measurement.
{"formula": "SrGdCrO4", "space_group": "I4mm", "property": "band gap", "method": {"name": "HSE06, without phonons or spin–orbit coupling", "program": "dft", "known_error": "In our tests on 44 magnetic insulators of 3d metals, HSE06 missed the measured gap, mostly an edge of absorption, by 0.7 eV on average, and was usually too wide."}, "notes": ["Whether the gap is direct is judged in the zone of the magnetic cell, which is twice as large as the crystal's primitive cell and folds its bands.", "Excitations within a partly filled d shell can absorb light far below this gap.", "HSE06 with spin–orbit coupling isn't set up here for magnets.", "The remaining notes are on the crystal's structure and ground state.", "r²SCAN+U can choose the wrong magnetic order, or give one to a crystal that really has none."], "values": {"band_gap_eV": 4.07, "gap_type": "indirect", "least_direct_gap_eV": 4.28, "band_gap_with_spin_orbit_eV": null, "sizes_of_the_largest_moments_within_atomic_spheres_μB": {"Gd": 6.87, "Cr": 2.34}}, "structure": {"cell": {"a": 3.823, "c": 12.139}, "sites": [["Sr", "2a", 0, 0, 0], ["Gd", "2a", 0, 0, 0.2824], ["Cr", "2a", 0, 0, 0.6425], ["O", "2a", 0, 0, 0.4687], ["O", "2a", 0, 0, 0.8065], ["O", "4b", 0, 0.5, 0.1527]], "relaxed_in": "r²SCAN+U (U = 1 eV on Cr)", "starting_structure": "a guess, made by putting other elements into a known structure and scaling its cell"}, "ground_state": {"method": "r²SCAN+U", "program": "dft", "energy_above_hull_meV_per_atom": 15, "band_gap_eV": 2.68, "magnetic_order": "antiferromagnetic"}, "run_times": {"this_property": ["HSE06 single point with band energies (14 atoms, 36 k-points, bands at 3 k-points, spin-polarised): 37 s on 16 vCPUs (Intel Xeon)."]}}